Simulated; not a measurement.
{"formula": "GdFe5P3", "space_group": "Pnma", "property": "orbital make-up of the electronic states", "method": {"name": "r²SCAN, with Löwdin's projections of the states", "program": "our DFT code", "known_error": "In our tests on 61 crystals, our DFT code and VASP agreed within 0.05 eV on a centre and 1 point on a share nine times in ten, but another choice of orbitals often changes a share by 10 to 60% of itself, and typically moves a centre by 0.1 eV, or by 0.3 for an early metal's d and 0.7 for a metal's p."}, "notes": ["Our DFT code projects the states on free atoms' orbitals, made orthogonal by Löwdin's method, and our own script averages over energy, so counts and shares are approximate.", "A shell's centre is the mean energy of the middle 80% of its filled states, over all its element's atoms, and its marks are the means around their 10% and 90% points. Its count includes its share of the bonds, so a formally empty shell has one too.", "r²SCAN puts Gd's filled 4f states about 3 eV too high, and its empty ones too low.", "Energies are from the Fermi level, and states are counted down to −12 eV, or −17 for Gd 5d and P 3p. A shell may have gaps between its marks, so its centre is a mean and needn't be a level. Weight in a distant band can pull a mark far out, and the centre too.", "Densities of states are of both spins, and are converged to about 5%, except beside narrow peaks and in dips. Those at the Fermi level are averaged over about 0.1 eV, so beside a steep edge they take in its tail.", "The rest of the states lies in shells that aren't named, such as most elements' outer s, or in no orbital, as between the atoms. Most metals' empty p shells aren't projected on, so their neighbours' counts and shares take in part of that weight.", "The d shell of Gd is wide enough to take in part of the neighbours' states, so its weight in the filled states and at the Fermi level can be too high.", "These states are calculated without spin–orbit coupling, which would split Gd 4f.", "The remaining notes are on the crystal's structure and ground state.", "r²SCAN puts the magnetic metals Cr, Fe and Co too low in energy beside many of their compounds, so one that has been made can seem unstable, most of all where that element is among its competing phases.", "r²SCAN can give a metal moments that are too large, or that the real one lacks, and can choose the wrong order."], "structure": {"cell": {"a": 12.338, "b": 3.637, "c": 10.788}, "sites": [["Gd", "4c", 0.2076, 0.25, 0.0879], ["Fe", "4c", 0.1823, 0.25, 0.7906], ["Fe", "4c", 0.1895, 0.25, 0.3814], ["Fe", "4c", 0.4354, 0.25, 0.9639], ["Fe", "4c", 0.4774, 0.25, 0.2204], ["Fe", "4c", 0.4967, 0.25, 0.5901], ["P", "4c", 0.1151, 0.25, 0.5889], ["P", "4c", 0.3779, 0.25, 0.7641], ["P", "4c", 0.3799, 0.25, 0.4115]], "relaxed_in": "r²SCAN", "starting_structure": "a calculated one from the Materials Project"}, "values": {"filled_shells": {"Gd 5d": {"electrons_per_atom": 2.6, "centre_eV": null, "lower_mark_eV": null, "upper_mark_eV": -0.8}, "Gd 4f": {"electrons_per_atom": 7.1, "centre_eV": -4.99, "lower_mark_eV": -5.2, "upper_mark_eV": -4.7}, "Fe 3d": {"electrons_per_atom": 6.8, "centre_eV": -3.03, "lower_mark_eV": -5.4, "upper_mark_eV": -0.9}, "P 3p": {"electrons_per_atom": 3.9, "centre_eV": -5.04, "lower_mark_eV": -7.1, "upper_mark_eV": -1.8}}, "states_at_the_fermi_level_per_eV_per_atom": 0.48, "mean_states_per_eV_per_atom_in_ranges_from_the_fermi_level": {"−1.5 to 0 eV": 0.58, "−0.3 to 0 eV": 0.44, "0 to 0.3 eV": 0.5, "0 to 1.5 eV": 0.85}, "shares_at_the_fermi_level_percent": {"Fe 3d": 74, "P 3p": 11, "Gd 5d": 7, "Gd 4f": 1, "the rest": 7}, "states_at_the_fermi_level_per_eV_per_atom_of_its_element": {"Gd 5d": 0.29, "Gd 4f": 0.052, "Fe 3d": 0.63, "P 3p": 0.15}}, "ground_state": {"method": "r²SCAN", "program": "our DFT code", "energy_above_hull_meV_per_atom": 21, "magnetic_order": "antiferromagnetic"}, "notes_on_the_results": {"notes": ["Part of Gd 5d lies far down, among the s bands, which pull its lower mark down to −10.1 eV, and can pull its centre too, which comes out at −3.74 eV, so neither is given as a value.", "Within 1.5 eV of the Fermi level the density of states, per eV and atom and averaged over about 0.1 eV, is highest (1.06) at the upper end of that range. Within 1.5 eV of the Fermi level it is lowest (0.42) at −0.35 eV."]}, "run_times": {"this_property": ["Our DFT code, r²SCAN single point with density of states, with its SCF unconverged (36 atoms, 120 k-points, 648-point k-mesh for the density of states, spin-polarised): 17 min on 16 vCPUs (Intel Xeon).", "Our DFT code, r²SCAN single point with density of states (36 atoms, 120 k-points, 648-point k-mesh for the density of states, spin-polarised): 37 min on 32 vCPUs (Intel Xeon).", "Together these used 24 vCPU-hours."]}}